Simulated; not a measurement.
{"formula": "LaYNBr3", "space_group": "C2/m", "property": "orbital make-up of the electronic states", "method": {"name": "r²SCAN+rVV10, with Löwdin's projections of the states", "program": "our DFT code", "known_error": "In our tests on 61 crystals, our DFT code and VASP agreed within 0.05 eV on a centre and 1 point on a share nine times in ten, but another choice of orbitals often changes a share by 10 to 60% of itself, and typically moves a centre by 0.1 eV, or by 0.3 for an early metal's d and 0.7 for a metal's p."}, "notes": ["Our DFT code projects the states on free atoms' orbitals, made orthogonal by Löwdin's method, and our own script averages over energy, so counts and shares are approximate.", "A shell's centre is the mean energy of the middle 80% of its filled states, over all its element's atoms, and its marks are the means around their 10% and 90% points. Its count includes its share of the bonds, so a formally empty shell has one too.", "What a shell has below the lowest energy that is counted, as in the 2s bands of N, O and F, is left out, so its count can be short.", "Energies are from the valence-band top, and states are counted down to −12 eV. A shell may have gaps between its marks, so its centre is a mean and needn't be a level. Weight in a distant band can pull a mark far out, and the centre too.", "The shares of the highest filled and the lowest empty state are means over any states that are degenerate with them. Those within 0.3 eV can differ, since a flatter band nearby can outweigh that state.", "The rest of the states lies in shells that aren't named, such as most elements' outer s, or in no orbital, as between the atoms. Most metals' empty p shells aren't projected on, so their neighbours' counts and shares take in part of that weight.", "The d shells of La and Y are wide enough to take in part of the neighbours' states, so their weight in the filled states can be too high.", "The f shell of La is empty in the free atom, so its count is mixed in from other states, and its weight in the filled states depends much on the projection.", "These states are calculated without spin–orbit coupling, which would split Br 4p.", "The remaining notes are on the crystal's structure and ground state.", "The gap of a halide in r²SCAN+rVV10 is typically 25 to 35% too narrow, by our tests."], "values": {"filled_shells": {"La 5d": {"electrons_per_atom": 1.5, "centre_eV": -2.3, "lower_mark_eV": -6.5, "upper_mark_eV": -0.7}, "La 4f": {"electrons_per_atom": 0.2, "centre_eV": -1.28, "lower_mark_eV": -3.8, "upper_mark_eV": -0.4}, "Y 4d": {"electrons_per_atom": 1.6, "centre_eV": -2.24, "lower_mark_eV": -6.8, "upper_mark_eV": -0.7}, "N 2p": {"electrons_per_atom": 4.0, "centre_eV": -1.01, "lower_mark_eV": -2.2, "upper_mark_eV": -0.4}, "Br 4p": {"electrons_per_atom": 5.3, "centre_eV": -2.59, "lower_mark_eV": -3.8, "upper_mark_eV": -1.5}}, "shares_within_0.3_eV_of_the_valence_band_top_percent": {"N 2p": 73, "Y 4d": 7, "Br 4p": 7, "La 5d": 6, "La 4f": 3, "the rest": 4}, "shares_within_0.3_eV_of_the_conduction_band_bottom_percent": {"Y 4d": 53, "La 5d": 17, "Br 4p": 14, "N 2p": 2, "La 4f": 2, "the rest": 12}, "shares_of_the_highest_filled_state_percent": {"N 2p": 75, "Y 4d": 7, "Br 4p": 6, "La 4f": 4, "La 5d": 3, "the rest": 4}, "shares_of_the_lowest_empty_state_percent": {"Y 4d": 53, "La 5d": 18, "Br 4p": 14, "La 4f": 1, "N 2p": 1, "the rest": 13}}, "structure": {"cell": {"a": 16.925, "b": 3.999, "c": 11.217, "beta": 119.67}, "sites": [["La", "4i", 0.1331, 0, 0.2874], ["Y", "4i", 0.4181, 0, 0.0424], ["N", "4i", 0.4303, 0, 0.8517], ["Br", "4i", 0.0585, 0, 0.7534], ["Br", "4i", 0.2222, 0, 0.1101], ["Br", "4i", 0.3429, 0, 0.4828]], "relaxed_in": "r²SCAN+rVV10", "starting_structure": "a calculated one from the Open Quantum Materials Database"}, "ground_state": {"method": "r²SCAN+rVV10", "program": "our DFT code", "energy_above_hull_meV_per_atom": 42, "magnetic_order": "none"}, "run_times": {"this_property": ["Our DFT code, r²SCAN+rVV10 single point with density of states (12 atoms, 7×7×7 k-mesh, 15×15×15 k-mesh for the density of states): 81 s on 16 vCPUs (AMD EPYC)."]}}